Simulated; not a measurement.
{"formula": "Sb3SeS3", "space_group": "P-1", "property": "Seebeck coefficient against doping and temperature", "of": {"carriers": "electrons"}, "method": {"name": "Boltzmann equation at a constant relaxation time, on HSE06's bands with spin–orbit coupling, as our own script fitted them to its levels and r²SCAN's", "program": "The DFT code and BoltzTraP2 26.3.1", "known_error": "In our tests on five undoped semimetals at 300 K, it had the wrong sign in two, and missed the measured coefficients by 8 to 79 μV/K, while it gave another, Fe₂VAl, a false gap of about 1 eV. In later tests with the DFT code on ScAs and WSi₂, whose bands overlap by over 1 eV, it had the right signs, and missed their small coefficients by up to 7 μV/K. Our only test on a doped crystal whose bands overlap by over 0.1 eV in r²SCAN was Cu₃SbSe₄, which is really a semiconductor, and there it missed measured coefficients by up to 370 μV/K. Our checks add no k-points between the lines that a note describes, so a value can occasionally be off by several times what they show, above all where many bands cross near an edge, as in a supercell."}, "notes": ["Each mass is that of one parabolic band with as many electrons and the same conductivity or Seebeck coefficient. Those are of the electrons alone, and count the undoped crystal's own among them. The Seebeck mass is null where no such band was found.", "While one sign of carrier conducts, the coefficient depends on how the relaxation time changes with energy, and not on its length. The second set of values has scattering in proportion to the density of states, which in doped crystals missed measurements by more, nearly always falling short, and sometimes had the wrong sign. Among undoped semimetals it had the measured sign in CoSi, NbP, NbAs, TaAs and ScAs, but on r²SCAN's bands not in Fe₂VAl.", "Doping only moves the Fermi level in the static crystal's bands, which is crude at 10²¹ per cm³. Phonon drag and polarons are left out, and whether the crystal can be so doped or so heated isn't calculated."], "caution": "Some of these results are doubtful; see the notes after them.", "structure": {"cell": {"a": 6.264, "b": 7.832, "c": 8.248, "alpha": 88.68, "beta": 88.69, "gamma": 73.18}, "sites": [["Sb", "2i", 0.2327, 0.3054, 0.1444], ["Sb", "2i", 0.2638, 0.3205, 0.6832], ["Sb", "2i", 0.2583, 0.8072, 0.1735], ["Se", "2i", 0.2084, 0.0671, 0.3726], ["S", "2i", 0.1848, 0.5876, 0.368], ["S", "2i", 0.1859, 0.5831, 0.8612], ["S", "2i", 0.2046, 0.1036, 0.8916]], "relaxed_in": "r²SCAN+rVV10", "starting_structure": "a calculated one from the Alexandria database"}, "values": {"net_doping_per_cm3": [1e+18, 1e+19, 1e+20, 1e+21], "seebeck_coefficient_microvolt_per_K": {"300 K": [-1, -1, -1, 0], "600 K": [-2, -2, -2, 0], "900 K": [-4, -4, -4, 1]}, "seebeck_coefficient_with_scattering_by_density_of_states_microvolt_per_K": {"300 K": [-2, -2, -3, -5], "600 K": [-9, -9, -11, -10], "900 K": [-15, -15, -16, -9]}, "seebeck_coefficient_by_axis_microvolt_per_K": {"best conducting": {"300 K": [-3, -3, -3, -1], "600 K": [-7, -7, -6, -1], "900 K": [-10, -10, -9, -1]}, "second": {"300 K": [26, 26, 28, 16], "600 K": [46, 46, 49, 40], "900 K": [59, 59, 62, 55]}, "third": {"300 K": [19, 20, 22, null], "600 K": [36, 36, 40, null], "900 K": [44, 45, 48, null]}}, "conductivity_over_relaxation_time_1e18_per_ohm_m_s": {"300 K": [150, 150, 150, 150], "600 K": [150, 150, 150, 150], "900 K": [140, 150, 150, 150]}, "conductivity_over_relaxation_time_by_axis_1e18_per_ohm_m_s": {"best conducting": {"300 K": [400, 400, 410, 430], "600 K": [400, 400, 400, 430], "900 K": [400, 400, 400, 420]}, "second": {"300 K": [26, 26, 24, 11], "600 K": [26, 26, 24, 11], "900 K": [26, 25, 24, 13]}, "third": {"300 K": [12, 12, 11, null], "600 K": [12, 12, 11, null], "900 K": [11, 11, 11, null]}}, "undoped_seebeck_coefficient_microvolt_per_K": {"300 K": -1, "600 K": -2, "900 K": -4}, "undoped_seebeck_coefficient_with_scattering_by_density_of_states_microvolt_per_K": {"300 K": -2, "600 K": -9, "900 K": -15}, "undoped_seebeck_coefficient_by_axis_microvolt_per_K": {"best conducting": {"300 K": -3, "600 K": -7, "900 K": -10}, "second": {"300 K": 25, "600 K": 46, "900 K": 59}, "third": {"300 K": 19, "600 K": 36, "900 K": 44}}, "undoped_conductivity_over_relaxation_time_1e18_per_ohm_m_s": {"300 K": 150, "600 K": 150, "900 K": 140}, "undoped_conductivity_over_relaxation_time_by_axis_1e18_per_ohm_m_s": {"best conducting": {"300 K": 400, "600 K": 400, "900 K": 400}, "second": {"300 K": 26, "600 K": 26, "900 K": 26}, "third": {"300 K": 12, "600 K": 12, "900 K": 11}}, "undoped_carriers_of_each_sign_per_cm3": {"300 K": 2.2e+21, "600 K": 2.2e+21, "900 K": 2.2e+21}, "fermi_level_above_the_conduction_band_bottom_eV": {"300 K": [0.93, 0.93, 0.95, 1.14], "600 K": [0.93, 0.93, 0.95, 1.15], "900 K": [0.93, 0.93, 0.95, 1.15]}, "conductivity_mass_in_electron_masses": {"300 K": [0.94, 0.94, 0.96, 1.1], "600 K": [0.94, 0.94, 0.96, 1.1], "900 K": [0.95, 0.95, 0.97, 1.1]}, "seebeck_mass_in_electron_masses": {"300 K": [null, null, null, null], "600 K": [0.19, 0.19, 0.18, null], "900 K": [0.21, 0.21, 0.2, 0.11]}, "highest_power_factor_over_relaxation_time_1e10_W_per_m_K2_s": {"300 K": null, "600 K": 0.087, "900 K": 0.26}, "doping_at_that_power_factor_per_cm3": {"300 K": null, "600 K": 1e+17, "900 K": 1e+17}, "seebeck_coefficient_at_that_power_factor_microvolt_per_K": {"300 K": null, "600 K": -2, "900 K": -4}, "overlap_of_these_bands_eV": 2.0}, "ground_state": {"method": "r²SCAN+rVV10", "program": "dft", "energy_above_hull_meV_per_atom": 97, "magnetic_order": "none"}, "notes_on_the_results": {"notes": ["The bands are r²SCAN's, corrected by a fit to HSE06's own levels at 49 k-points. Near the edges the fit misses a point that is left out of it by about 9 meV, on average.", "The bands have an overlap of 2.00 eV. A narrow gap or an overlap can change much with the method, and these results with it. HSE06 was made self-consistent on a thin k-mesh, which can widen a narrow gap by about 0.05 eV.", "Within 0.3 eV of their bottom, the conduction bands have minima at the zone-boundary point k = (0.5, 0.5, 0) (one valley) and at the zone-boundary point k = (0.5, 0, 0.5) (one valley, 0.29 eV higher). Here k is in the reciprocal axes of the conventional cell. Valleys with a barrier of under 15 meV between them count as one. Where two bands cross, the interpolation can make the crossing look like a valley.", "The sums count the calculated bands' states within 1.2 eV of the band edges, with BoltzTraP2's limit on the Fermi function's argument (fd._FD_XMAX) set to 60. For the second set, our script finds the mean squared velocity at each energy in bins of 0.005 meV, on up to eight randomly shifted k-meshes.", "BoltzTraP2 interpolated the bands from 1,652 k-points that symmetry leaves distinct, and misses further points in and around the overlap by about 1 meV. The crystal's lattice planes lie up to 8.2 Å apart, so each k-point near a band edge was put on a line of 16 across the zone, at right angles to those planes. As a check, the sums were repeated with lines of half as many, and with a Fourier series that is smoother from one line to the next, and on a coarser mesh of the interpolated bands, each time with other random shifts. That changes the given tables of Seebeck coefficients and conductivities by 2% or less, with a coefficient's size taken as at least 86 μV/K and at most 500. Any that it changes by over 5%, or doesn't give, is null, as is an axis's coefficient wherever its conductivity is. So is any mass or power factor that rests on one, or itself changes by over 10%, or whose best doping isn't settled. The values along an axis are null wherever it conducts under 2% as well as the best, since the fit's errors of a few meV can exceed the bands' own dispersion along it.", "If the real crystal has a gap, even HSE06 may leave it too narrow or closed, since the structure was relaxed without one, which can move the bonds that set it.", "The undoped crystal's own electrons and holes change the coefficient by 10 μV/K or more up to 10²¹ per cm³ at 300 K, up to 10²¹ at 600 K and up to 10²¹ at 900 K, and the second set's often at heavier doping and lower temperature too. Those values, of which some even have their sign reversed, hang on the overlap, and on giving electrons and holes the same relaxation time.", "The undoped values hang on the overlap, and the coefficient above all on the assumption that electrons and holes have the same relaxation time.", "The values without an axis are for grains of all orientations side by side. In so low a symmetry the axes are the conductivity's principal ones, which are found anew at each doping and temperature. It can conduct under 5% as well along the second and along the third as it does at best, so the coefficient there is of little use, and a few carriers of the other sign can set it.", "The highest power factor is sought among the dopings of 10¹⁷ to 10²¹ per cm³ that give the coefficient the carriers' own sign, and leave the Fermi level within 0.5 eV of the overlap. At 600 and 900 K it is still rising at one of those limits. At 600 and 900 K its coefficient is under 100 μV/K in size, so the carriers' own conduction of heat would leave a poor thermoelectric."]}, "run_times": {"this_property": ["r²SCAN single point (14 atoms, 24 k-points): 12 s on 4 vCPUs (AMD EPYC).", "r²SCAN single point (14 atoms, 240 k-points): 22 s on 16 vCPUs (AMD EPYC).", "r²SCAN single point with band energies (14 atoms, 120 k-points, bands at 322 k-points): 26 s on 16 vCPUs (AMD EPYC).", "r²SCAN+SOC single point with band energies, 11 runs (14 atoms, 144 k-points): from 48 s (bands at 7 k-points) to 3.3 min (bands at 71 k-points) on 16 vCPUs (Intel Xeon), summing to 22 min.", "Gaussian-process model of a hybrid's correction to the bands, 4 runs: 1 to 2 s each on 4 vCPUs (AMD EPYC), summing to 5 s.", "HSE06+SOC single point with band energies, 4 runs (14 atoms, 12 k-points, light settings): from 90 s (bands at 9 k-points) to 2.6 min (bands at 12 k-points) on 32 vCPUs (Intel Xeon), summing to 8.2 min.", "r²SCAN+SOC single point with band energies, 12 runs (14 atoms, 144 k-points): from 90 s to 6.4 min (both of those: bands at 89 k-points) on 16 vCPUs (Intel Xeon), summing to 31 min.", "BoltzTraP2, band interpolation and Boltzmann transport, 4 runs (14 atoms, 16 bands): from 25 s to 1.7 min (both of those: 1,652 irreducible k-points) on 4 vCPUs, summing to 3.3 min.", "BoltzTraP2, band interpolation and search for valleys (14 atoms, 16 bands, 592 irreducible k-points): 9 s on 4 vCPUs (Intel Xeon).", "Together these used 19 vCPU-hours."]}}